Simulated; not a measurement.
{"formula": "MgIn2Sn3", "space_group": "Cmmm", "property": "orbital make-up of the electronic states", "method": {"name": "r²SCAN, with Löwdin's projections of the states", "program": "our DFT code", "known_error": "In our tests on 61 crystals, our DFT code and VASP agreed within 0.05 eV on a centre and 1 point on a share nine times in ten, but another choice of orbitals often changes a share by 10 to 60% of itself, and typically moves a centre by 0.1 eV, or by 0.3 for an early metal's d and 0.7 for a metal's p."}, "notes": ["Our DFT code projects the states on free atoms' orbitals, made orthogonal by Löwdin's method, and our own script averages over energy, so counts and shares are approximate.", "A shell's centre is the mean energy of the middle 80% of its filled states, over all its element's atoms, and its marks are the means around their 10% and 90% points. Its count includes its share of the bonds, so a formally empty shell has one too.", "Energies are from the Fermi level, and states are counted down to −17 eV. A shell may have gaps between its marks, so its centre is a mean and needn't be a level. Weight in a distant band can pull a mark far out, and the centre too.", "Densities of states are of both spins, and are converged to about 5%, except beside narrow peaks and in dips. Those at the Fermi level are averaged over about 0.1 eV, so beside a steep edge they take in its tail.", "The rest of the states lies in shells that aren't named, such as most elements' outer s, or in no orbital, as between the atoms. Most metals' empty p shells aren't projected on, so their neighbours' counts and shares take in part of that weight.", "These states are calculated without spin–orbit coupling, which would split In 5p and Sn 5p.", "The remaining notes are on the crystal's structure and ground state.", "r²SCAN puts grey tin, the reference for Sn, about 0.1 eV per atom too far below white tin, the metal (against the real difference in Mehl et al., arXiv:2010.07168). So a metal's formation energy can be about 0.1 eV too high for each Sn atom, as our fit to measured intermetallics also finds, with a wide scatter. That changes its energy above the hull only where elemental Sn is a competing phase."], "caution": "The crystal's structure or ground state is in some doubt; see the notes after the results.", "structure": {"cell": {"a": 4.271, "b": 17.29, "c": 4.317}, "sites": [["Mg", "2a", 0, 0, 0], ["In", "4i", 0, 0.3207, 0], ["Sn", "2c", 0.5, 0, 0.5], ["Sn", "4j", 0, 0.1374, 0.5]], "relaxed_in": "r²SCAN", "starting_structure": "a calculated one from the Alexandria database"}, "values": {"filled_shells": {"In 5s": {"electrons_per_atom": 1.4, "centre_eV": -4.67, "lower_mark_eV": -8.5, "upper_mark_eV": -1.2}, "In 5p": {"electrons_per_atom": 1.7, "centre_eV": -3.81, "lower_mark_eV": -8.7, "upper_mark_eV": -0.6}, "Sn 5s": {"electrons_per_atom": 1.6, "centre_eV": -6.89, "lower_mark_eV": -9.7, "upper_mark_eV": -2.3}, "Sn 5p": {"electrons_per_atom": 2.7, "centre_eV": -2.85, "lower_mark_eV": -7.1, "upper_mark_eV": -0.6}}, "states_at_the_fermi_level_per_eV_per_atom": 0.44, "mean_states_per_eV_per_atom_in_ranges_from_the_fermi_level": {"−1.5 to 0 eV": 0.46, "−0.3 to 0 eV": 0.43, "0 to 0.3 eV": 0.45, "0 to 1.5 eV": 0.47}, "shares_at_the_fermi_level_percent": {"Sn 5p": 54, "In 5p": 23, "Sn 5s": 7, "In 5s": 7, "the rest": 8}, "states_at_the_fermi_level_per_eV_per_atom_of_its_element": {"In 5s": 0.098, "In 5p": 0.3, "Sn 5s": 0.066, "Sn 5p": 0.48}}, "ground_state": {"method": "r²SCAN", "program": "our DFT code", "energy_above_hull_meV_per_atom": 122, "magnetic_order": "none"}, "notes_on_the_results": {"notes": ["Within 1.5 eV of the Fermi level the density of states, per eV and atom and averaged over about 0.1 eV, is highest (0.58) at the upper end of that range. Within 1.5 eV of the Fermi level it is lowest (0.41) at −0.30 eV.", "The remaining notes are on the crystal's structure and ground state.", "The crystal's relaxation moved far from the starting structure."]}, "run_times": {"this_property": ["Our DFT code, r²SCAN single point with density of states (6 atoms, 648 k-points, 3,840-point k-mesh for the density of states): 26 s on 16 vCPUs (AMD EPYC)."]}}